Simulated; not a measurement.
{"formula": "Pb4I3Br5", "space_group": "P3m1", "property": "orbital make-up of the electronic states", "method": {"name": "r²SCAN+rVV10, with Löwdin's projections of the states", "program": "our DFT code", "known_error": "In our tests on 61 crystals, our DFT code and VASP agreed within 0.05 eV on a centre and 1 point on a share nine times in ten, but another choice of orbitals often changes a share by 10 to 60% of itself, and typically moves a centre by 0.1 eV, or by 0.3 for an early metal's d and 0.7 for a metal's p."}, "notes": ["Our DFT code projects the states on free atoms' orbitals, made orthogonal by Löwdin's method, and our own script averages over energy, so counts and shares are approximate.", "A shell's centre is the mean energy of the middle 80% of its filled states, over all its element's atoms, and its marks are the means around their 10% and 90% points. Its count includes its share of the bonds, so a formally empty shell has one too.", "Energies are from the valence-band top, and states are counted down to −17 eV. A shell may have gaps between its marks, so its centre is a mean and needn't be a level. Weight in a distant band can pull a mark far out, and the centre too.", "The shares of the highest filled and the lowest empty state are means over any states that are degenerate with them. Those within 0.3 eV can differ, since a flatter band nearby can outweigh that state.", "The rest of the states lies in shells that aren't named, such as most elements' outer s, or in no orbital, as between the atoms.", "These states are calculated without spin–orbit coupling, which would split Br 4p, I 5p and Pb 6p.", "The remaining notes are on the crystal's structure and ground state.", "Without spin–orbit coupling, the gap in r²SCAN+rVV10 of a halide of Tl or Pb is typically about 10% too narrow.", "With spin–orbit coupling a gap in r²SCAN+rVV10 is usually too narrow, so it needn't be nearer the real one than the gap without."], "values": {"filled_shells": {"Pb 6s": {"electrons_per_atom": 2.0, "centre_eV": -6.59, "lower_mark_eV": -7.9, "upper_mark_eV": -0.7}, "Pb 6p": {"electrons_per_atom": 1.5, "centre_eV": null, "lower_mark_eV": null, "upper_mark_eV": -1.4}, "I 5p": {"electrons_per_atom": 5.2, "centre_eV": -1.23, "lower_mark_eV": -2.9, "upper_mark_eV": -0.3}, "Br 4p": {"electrons_per_atom": 5.4, "centre_eV": -1.84, "lower_mark_eV": -3.3, "upper_mark_eV": -0.6}}, "shares_within_0.3_eV_of_the_valence_band_top_percent": {"I 5p": 48, "Br 4p": 34, "Pb 6s": 15, "Pb 6p": 2, "the rest": 1}, "shares_within_0.3_eV_of_the_conduction_band_bottom_percent": {"Pb 6p": 83, "Br 4p": 4, "the rest": 12}, "shares_of_the_highest_filled_state_percent": {"I 5p": 48, "Br 4p": 34, "Pb 6s": 15, "Pb 6p": 2, "the rest": 1}, "shares_of_the_lowest_empty_state_percent": {"Pb 6p": 85, "Br 4p": 1, "the rest": 13}}, "structure": {"cell": {"a": 4.472, "c": 26.141}, "sites": [["Pb", "1a", 0, 0, 0], ["Pb", "1a", 0, 0, 0.2551], ["Pb", "1b", "1/3", "2/3", 0.4886], ["Pb", "1b", "1/3", "2/3", 0.7444], ["I", "1c", "2/3", "1/3", 0.1812], ["I", "1c", "2/3", "1/3", 0.6705], ["I", "1c", "2/3", "1/3", 0.9262], ["Br", "1a", 0, 0, 0.5513], ["Br", "1a", 0, 0, 0.8066], ["Br", "1b", "1/3", "2/3", 0.0622], ["Br", "1b", "1/3", "2/3", 0.3172], ["Br", "1c", "2/3", "1/3", 0.427]], "relaxed_in": "r²SCAN+rVV10", "starting_structure": "a calculated one from the Open Quantum Materials Database"}, "ground_state": {"method": "r²SCAN+rVV10", "program": "our DFT code", "energy_above_hull_meV_per_atom": 28, "magnetic_order": "none"}, "notes_on_the_results": {"notes": ["Part of Pb 6p lies far down, among the s bands, which pull its lower mark down to −12.7 eV, and can pull its centre too, which comes out at −3.35 eV, so neither is given as a value."]}, "run_times": {"this_property": ["Our DFT code, r²SCAN+rVV10 single point with density of states (12 atoms, 147 k-points, 588-point k-mesh for the density of states): 30 s on 16 vCPUs (AMD EPYC)."]}}